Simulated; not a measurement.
{"formula": "C28H18N4O2", "space_group": "P-1", "property": "orbital make-up of the electronic states", "method": {"name": "r²SCAN+rVV10, with Löwdin's projections of the states", "program": "our DFT code", "known_error": "In our tests on 61 crystals, our DFT code and VASP agreed within 0.05 eV on a centre and 1 point on a share nine times in ten, but another choice of orbitals often changes a share by 10 to 60% of itself, and typically moves a centre by 0.1 eV, or by 0.3 for an early metal's d and 0.7 for a metal's p."}, "notes": ["Our DFT code projects the states on free atoms' orbitals, made orthogonal by Löwdin's method, and our own script averages over energy, so counts and shares are approximate.", "A shell's centre is the mean energy of the middle 80% of its filled states, over all its element's atoms, and its marks are the means around their 10% and 90% points. Its count includes its share of the bonds, so a formally empty shell has one too.", "What a shell has below the lowest energy that is counted, as in the 2s bands of N, O and F, is left out, so its count can be short.", "Energies are from the valence-band top, and states are counted down to −12 eV. A shell may have gaps between its marks, so its centre is a mean and needn't be a level. Weight in a distant band can pull a mark far out, and the centre too.", "The shares of the highest filled and the lowest empty state are means over any states that are degenerate with them. Those within 0.3 eV can differ, since a flatter band nearby can outweigh that state.", "The rest of the states lies in shells that aren't named, such as most elements' outer s, or in no orbital, as between the atoms."], "caution": "The crystal's structure or ground state is in some doubt; see the notes after the results.", "structure": {"cell": {"a": 6.43, "b": 9.86, "c": 9.654, "alpha": 111.17, "beta": 97.14, "gamma": 106.05}, "sites": [["C", "2i", 0.0301, 0.1584, 0.0618], ["C", "2i", 0.0429, 0.3178, 0.1102], ["C", "2i", 0.1233, 0.9426, 0.8936], ["C", "2i", 0.1494, 0.0992, 0.9579], ["C", "2i", 0.149, 0.7407, 0.6544], ["C", "2i", 0.1979, 0.5895, 0.1708], ["C", "2i", 0.2248, 0.4435, 0.1373], ["C", "2i", 0.2456, 0.8859, 0.78], ["C", "2i", 0.2278, 0.177, 0.5636], ["C", "2i", 0.265, 0.687, 0.5484], ["C", "2i", 0.444, 0.4404, 0.1372], ["C", "2i", 0.4215, 0.0734, 0.3174], ["C", "2i", 0.4616, 0.9774, 0.7903], ["C", "2i", 0.4814, 0.7795, 0.5617], ["H", "2i", -0.0243, 0.6723, 0.6356], ["H", "2i", 0.1099, 0.6583, 0.8754], ["H", "2i", 0.0892, 0.1249, 0.4614], ["H", "2i", 0.1875, 0.5761, 0.4508], ["H", "2i", 0.1776, 0.2466, 0.6606], ["H", "2i", 0.2548, 0.176, 0.9179], ["H", "2i", 0.2733, 0.0862, 0.5854], ["H", "2i", 0.2569, -0.0031, 0.3055], ["H", "2i", 0.4578, 0.9093, 0.1151], ["O", "2i", 0.4174, 0.2817, 0.5477], ["N", "2i", 0.1692, 0.7062, 0.1979], ["N", "2i", 0.376, 0.5596, 0.8625]], "relaxed_in": "r²SCAN+rVV10", "starting_structure": "a measured one from the Crystallography Open Database"}, "values": {"filled_shells": {"C 2p": {"electrons_per_atom": 2.7, "centre_eV": -5.36, "lower_mark_eV": -10.0, "upper_mark_eV": -1.6}, "H 1s": {"electrons_per_atom": 0.7, "centre_eV": -5.96, "lower_mark_eV": -9.9, "upper_mark_eV": -3.2}, "O 2p": {"electrons_per_atom": 4.1, "centre_eV": -4.7, "lower_mark_eV": -8.2, "upper_mark_eV": -1.2}, "N 2p": {"electrons_per_atom": 3.5, "centre_eV": -3.9, "lower_mark_eV": -5.2, "upper_mark_eV": -2.5}}, "shares_within_0.3_eV_of_the_valence_band_top_percent": {"C 2p": 78, "O 2p": 17, "N 2p": 2, "H 1s": 2, "the rest": 1}, "shares_within_0.3_eV_of_the_conduction_band_bottom_percent": {"C 2p": 79, "N 2p": 17, "O 2p": 1, "H 1s": 1, "the rest": 3}, "shares_of_the_highest_filled_state_percent": {"C 2p": 79, "O 2p": 15, "N 2p": 3, "H 1s": 2, "the rest": 1}, "shares_of_the_lowest_empty_state_percent": {"C 2p": 79, "N 2p": 18, "the rest": 3}}, "ground_state": {"method": "r²SCAN+rVV10", "program": "our DFT code", "energy_above_hull_meV_per_atom": 307, "magnetic_order": "none"}, "notes_on_the_results": {"notes": ["The remaining notes are on the crystal's structure and ground state.", "Its volume ends 8% smaller and its cell's c ends 7% shorter than in the measured structure from which it began. The calculation leaves out thermal and zero-point expansion.", "In our tests on crystals of molecules, so narrow a gap in r²SCAN+rVV10 was typically 25 to 40% narrower than HSE06's, which may itself be too narrow."]}, "run_times": {"this_property": ["Our DFT code, r²SCAN+rVV10 single point with density of states (52 atoms, 45 k-points, 490-point k-mesh for the density of states): 2.1 min on 16 vCPUs (AMD EPYC)."]}}